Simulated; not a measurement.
{"formula": "Sc6ZnIn5", "space_group": "Cmmm", "property": "electric field gradients and quadrupole couplings", "method": {"name": "r²SCAN", "program": "dft", "known_error": "In our tests on 74 crystals, none a known magnet or with a U, 83 quadrupole couplings lay typically 10% from the measured ones, but small ones can be far off, and in four salts with nearly degenerate d orbitals Fe's Mössbauer splittings were mostly 1.6 to 3 times too large."}, "notes": ["The gradients are for atoms at rest. Vzz is the tensor's principal value of largest size. A coupling is the size of eQVzz/h, for the isotope's tabulated quadrupole moment Q (Stone, IAEA, INDC(NDS)-0833, 2021). A site's number counts its element's sites in the structure's order.", "Spin–orbit coupling is left out, which can move the gradients at and beside In. In our tests it moved some heavy elements' by next to nothing, and Bi's in Bi₂Se₃ by over half.", "The gradients are those of the magnetic state, whose order, uneven filling of the orbitals or slight distortion can give a site a gradient or an asymmetry that the structure's symmetry forbids. Where it makes a site's atoms differ, the largest is given. An NQR line leaves out the hyperfine field of that order, which would split it.", "The remaining notes are on the crystal's structure and ground state.", "r²SCAN can give a metal moments that are too large, or that the real one lacks, and can choose the wrong order."], "caution": "Some of these results are doubtful; see the notes after them.", "structure": {"cell": {"a": 4.519, "b": 13.579, "c": 8.47}, "sites": [["Sc", "4k", 0, 0, 0.2421], ["Sc", "8n", 0, 0.3353, 0.2451], ["Zn", "2b", 0.5, 0, 0], ["In", "2c", 0.5, 0, 0.5], ["In", "4i", 0, 0.1638, 0], ["In", "4j", 0, 0.1668, 0.5]], "relaxed_in": "r²SCAN", "starting_structure": "a calculated one from the Alexandria database"}, "values": {"sites": {"Sc1": {"Vzz_1e21_V_per_m2": 1.33, "asymmetry": 0.08, "isotope": "45Sc", "quadrupole_coupling_size_MHz": 7.06, "highest_NQR_line_MHz": 1.51}, "Sc2": {"Vzz_1e21_V_per_m2": 1.15, "asymmetry": 0.01, "isotope": "45Sc", "quadrupole_coupling_size_MHz": 6.09, "highest_NQR_line_MHz": 1.31}, "Zn": {"Vzz_1e21_V_per_m2": -3.8, "asymmetry": 0.02, "isotope": "67Zn", "quadrupole_coupling_size_MHz": 11.2, "highest_NQR_line_MHz": 3.36}, "In1": {"Vzz_1e21_V_per_m2": -12.1, "asymmetry": 0.11, "Vzz_axis": "along c", "isotope": "115In", "quadrupole_coupling_size_MHz": 227, "highest_NQR_line_MHz": 37.7}, "In2": {"Vzz_1e21_V_per_m2": -12.0, "asymmetry": 0.04, "Vzz_axis": "along c", "isotope": "115In", "quadrupole_coupling_size_MHz": 223, "highest_NQR_line_MHz": 37.2}, "In3": {"Vzz_1e21_V_per_m2": -12.2, "asymmetry": 0.06, "Vzz_axis": "along c", "isotope": "115In", "quadrupole_coupling_size_MHz": 228, "highest_NQR_line_MHz": 38.0}}}, "ground_state": {"method": "r²SCAN", "program": "dft", "energy_above_hull_meV_per_atom": 18, "magnetic_order": "antiferromagnetic"}, "notes_on_the_results": {"notes": ["By Löwdin's projections, In1's p orbital along the axis of Vzz holds 1.06 electrons, and the two across it 0.77 each on average; In2's p orbital along the axis of Vzz holds 1.03 electrons, and the two across it 0.89 each on average; In3's p orbital along the axis of Vzz holds 1.02 electrons, and the two across it 0.77 each on average. These counts move charge from anions to cations, so they compare only between sites with like neighbours, and to about 0.03 electron. In our tests such counts followed large changes of a gradient, but not always those of about 10%.", "At Sc1, Sc2 and Zn, a coarser mesh of k-points may change the gradient by up to a quarter, or by 0.04 × 10²¹ V/m² where it is small."]}, "run_times": {"this_property": ["r²SCAN single point with electric field gradients, 2 runs (12 atoms, spin-polarised): 57 s (384 k-points) and 1.7 min (750 k-points) on 16 vCPUs (AMD EPYC).", "r²SCAN single point (12 atoms, 400 k-points, spin-polarised): 74 s on 16 vCPUs (AMD EPYC).", "Together these used 62 vCPU-minutes."]}}